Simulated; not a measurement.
{"formula": "HfTi3O8", "space_group": "P-1", "property": "point defect", "of": {"defect": "Nb on Hf's site"}, "method": {"name": "r²SCAN supercell at one k-point, searched from several starting structures in PBEsol, relaxed in VASP, given its energies by single points in our DFT code, corrected for its size, and set against HSE06's band edges", "program": "VASP 6.6.1 for the supercells' structures, with our DFT code for their energies, our DFT code for the band edges and the permittivity, and pydefect 0.10.1 for the correction", "known_error": "Twenty donors' levels were 0.15 eV from measured ones on average, but the seven deeper than 0.1 eV were 0.4 off and the worst 1.4; formation energies were 0.5 eV off for Schottky and Frenkel pairs, nearly all in halides, and a like calculation of neutral oxygen vacancies was 0.8 eV off. All those tests but the oxygen vacancies' had VASP's energies for the supercells, and not our DFT code's. The cells weren't relaxed again in our DFT code, which would usually change the energies only slightly."}, "notes": ["Charges from +1 to −1 were calculated, in a supercell of 96 atoms whose images lie 10.3 Å apart. There, at one mean-value k-point, away from Γ, VASP relaxed eight defect structures with PBEsol, and then, with r²SCAN, the best at each charge that the defect held. A relaxation stops, often at its first step in the second functional, once it is predicted to gain under 4 meV more in the first or 8 meV in the second, and that gain is counted. One that runs out of steps may have up to 50 meV left. The size correction (after Kumagai and Oba) uses a static permittivity of 20 to 37 by axis.", "Where Nb has a partly filled d or f shell, its levels are less sure, since r²SCAN misplaces such a shell.", "Only the nearest neighbours are listed, so longer bonds may be left out. In such a compound of Ti, HSE06's gap may be too wide as well as too narrow, and the levels' depths err with it. The edges' error also passes into the formation energies of charged states, and of those with a shallow or localised carrier.", "The remaining notes are on the crystal's structure and ground state.", "The gap in r²SCAN is typically 20 to 30% too narrow, by our tests."], "caution": "Some of these results are doubtful; see the notes after them.", "structure": {"cell": {"a": 4.891, "b": 5.16, "c": 9.853, "alpha": 91.16, "beta": 90.99, "gamma": 99.23}, "sites": [["Hf", "2i", 0.2148, 0.2923, 0.228], ["Ti", "2i", 0.2172, 0.2761, 0.7245], ["Ti", "2i", 0.2349, 0.7904, 0.5234], ["Ti", "2i", 0.2372, 0.7901, 0.0265], ["O", "2i", 0.0377, 0.0412, 0.3764], ["O", "2i", 0.0461, 0.0427, 0.8702], ["O", "2i", 0.0598, 0.5562, 0.3781], ["O", "2i", 0.0687, 0.5327, 0.881], ["O", "2i", 0.4231, 0.6312, 0.6524], ["O", "2i", 0.4411, 0.1368, 0.5934], ["O", "2i", 0.4409, 0.6567, 0.1605], ["O", "2i", 0.4441, 0.1448, 0.0863]], "relaxed_in": "r²SCAN", "starting_structure": "an ordered model of a disordered alloy, made by putting other elements into a structure from the Materials Project or the Crystallography Open Database and relaxing it with the learned potential PET-OMat"}, "values": {"host_band_gap_eV": 4.06, "stable_charges": [1], "further_charges_may_be_stable": true, "transition_levels": [], "formation_energy_with_fermi_level_at_valence_band_top_eV": {"+1": -3.48}, "formation_energy_with_fermi_level_in_mid_gap_eV": -1.45, "growth_for_these_energies": {"favours_the_defect": "most", "chemical_potentials_from_elements_at_0_K_eV": {"Nb": -2.4, "Hf": -5.24}, "in_equilibrium_with": ["the phases into which the crystal would decompose, in its place", "solid HfO₂ from the Materials Project", "solid Ti₁₅NbO₃₂ from the Materials Project"]}}, "ground_state": {"method": "r²SCAN", "program": "our DFT code", "energy_above_hull_meV_per_atom": 50, "magnetic_order": "none"}, "notes_on_the_results": {"notes": ["Aligned by the mean electrostatic potential, HSE06's valence-band top lies 0.63 eV below r²SCAN's, and its conduction-band bottom 0.57 eV above r²SCAN's, whose gap is 2.85 eV with the supercell's settings. These values leave out spin–orbit coupling, which hardly changes the ground state's gap. Unless it is said below, a deep level stays put while those edges move, so its depth changes by that edge's shift.", "The formation energies and levels are from single points in our DFT code with r²SCAN, at the same k-point, on the structures that VASP relaxed: the perfect cell's and the defect's at a charge of +1, and also as the trapped electron distorts it. The elements' energies are our DFT code's too, as the chemical potentials are. The structures, the spins, the orbitals that decide which states count and the relaxation that follows a capture are VASP's. So are r²SCAN's own gap and band edges above, and the energy by which the perfect crystal traps a carrier, which therefore compares only roughly with the energies here.", "It isn't known whether the defect can turn negative.", "At a charge of +1, it has 7 O at 1.92 to 2.21 Å, where Hf had 7 O at 2.02 to 2.21 Å. At a charge of 0 the defect has the localised electron. 67% of its orbital is on one Ti, with 7% on one Nb nearby. The Ti's 7 bonds to O, of 1.90 to 2.25 Å, change by between −0.06 and +0.08 Å.", "These energies put the crystal 50 meV per atom above its competing phases of other formulas, so it is taken as level with them, which narrows the chemical potentials' range or fixes them.", "The following capture's numbers are only for information, and aren't settled, since the energy of one of its two charges isn't. At a charge of 0 the defect can capture a hole from the valence-band top, which frees 3.67 eV. The atoms then move, by 1.0 amu^½ Å in mass-weighted distance, and give 0.50 eV to phonons, so the emission peaks at 3.18 eV. Of that relaxation, 0.22 eV is the correction for the cell's size, mostly for the ions' polarisation beyond it. The motion and its forces are only those within the cell. By the forces that set off that motion, the phonons' mean energy is 79 meV, and so the Huang–Rhys factor is 6.3. That makes the band 0.47 eV wide at half its height in the cold, and 0.49 eV at 300 K. The two states' parabolas cross 5.1 eV up, which is the classical barrier to capture without light. Any error in HSE06's gap passes into these energies.", "An electron traps itself beside it by 0.43 eV, and in the perfect crystal by 0.32 eV, both by VASP, so the defect hardly binds it, and the energy and levels at a charge of 0 aren't counted.", "These numbers aren't settled, and are only for information. With the Fermi level at the valence-band top, the formation energy came out at 0.19 eV at a charge of 0. A localised carrier's energy is from an orbital of the distorted cell without it, and moves with its band edge from r²SCAN to HSE06. Counted from the valence-band top, the runs put the level (+1/0) at 3.67 eV.", "O₂ is taken as no richer than at 1000 K and 1 bar, and all else is at 0 K. With the Fermi level less than 3.48 eV above the valence-band top its energy is below zero, so it would form until it had pushed the Fermi level back. No growth is in equilibrium with so unstable a crystal. Its own atoms' chemical potentials are on average 0.05 eV higher than those that are used, and one element's may be several times that, which would shift the formation energies, but not the levels."]}, "run_times": {"this_property": ["Our DFT code, r²SCAN single point, 4 runs: from 13 s (24 atoms, 40 k-points) to 39 s (96 atoms, 1 k-point, charged cell) on 4 vCPUs, summing to 1.7 min.", "Our DFT code, HSE06 single point with band energies (24 atoms, 50 k-points, bands at 5 k-points): 3.5 min on 16 vCPUs (AMD EPYC).", "Our DFT code, r²SCAN single point with band energies (24 atoms, 96 k-points, bands at 4 k-points): 9 s on 16 vCPUs (AMD EPYC).", "Our DFT code, r²SCAN single point with band energies (24 atoms, 96 k-points, bands at 14 k-points): 78 s on 4 vCPUs (Intel Xeon).", "Our DFT code, r²SCAN DFPT Γ-point phonons, permittivity and Born charges with their ground state (24 atoms, 64 k-points, 64-point k-mesh for the density and further k-points of its own for the field's response): 1.7 min on 16 vCPUs (AMD EPYC).", "pydefect, finite-size charge corrections, 18 runs: 2 to 4 s each on 4 vCPUs, summing to 52 s.", "Its runs, timed or not, include those on the perfect crystal, and any on an element, but not those behind its hull of competing phases."]}}